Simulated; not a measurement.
{"material": "amorphous SiO₂/largely crystalline HfO₂ with an oxide layer of 50% Tb and 50% Tm", "family": "dipole layers between amorphous silica and largely crystalline hafnia", "design": {"dopant": "Tb", "codopant": "Tm", "share": 50}, "added_cations_1e14_per_cm2": {"Tb": 3.63, "Tm": 3.63}, "method": "Learned potentials made this structure. NEP89 quenched the two films, and PET-MAD relaxed them, and then, with every mass set to 25 u, melted the middle of the stack at 5000 K, held it at 3200 K for 4.5 ps, cooled it to 1400 K in 9 ps and then to 100 K, and relaxed it. r²SCAN in our DFT code at 500 eV (PAW, Γ point, dipole correction) then relaxed it for up to 12 steps, towards 0.12 eV/Å. Atoms tagged 0 stayed where the potentials put them, and those tagged 2 moved as one body. The undoped stacks' and crystalline oxides' values were calculated beforehand in our DFT code, with the same PAW files. A threshold shift is the vacuum step of a blank, which is the same stack with a layer of HfO₂, less this stack's. The learned potential is poor for open 4f shells, so it melted Y in place of Tb, and only the DFT relaxation tells the two apart. There Tb is trivalent, with its 4f electrons held in the core, so their levels are left out of the gap. The learned potential is poor for open 4f shells, so it melted Lu in place of Tm, and only the DFT relaxation tells the two apart. There Tm is trivalent, with its 4f electrons held in the core, so their levels are left out of the gap.", "check_against_measurements": "This method missed its check: for six elements, differences between mean shifts were 0.32 V off, where 0.25 was allowed and predicting no change gives 0.44. That supports a large change's direction, and not its size. The other quantities are unchecked. No measured shift was compared for Tb. No measured shift was compared for Tm.", "limits": "There is no silicon channel, gate metal or fixed charge, and the layer was put at the interface by hand. The potentials have no explicit long-range electrostatics. PET-MAD's energies favour large dipoles more than r²SCAN's do, so it probably exaggerates differences between layers. The slab's free faces can set its gap. The melt's height is fixed by an assumed volume for each oxide, which the added thickness mostly repeats.", "note": "This is one small glass. Its step scatters from glass to glass by 0.6 to 1.2 V, depending on the layer, so only the mean of many is a prediction. A state's shares are as our DFT code divides it among the atoms, and another division would give other shares.", "caution": "Some of these results are doubtful; see the notes after them.", "zero_of_the_shifts": "The blank only adds HfO₂ to HfO₂, which should shift nothing, yet its vacuum step lies 0.26 ± 0.05 V from that of the stack with no layer, for an unknown cause. So the zero of these shifts is unsure by about that much, and those from the blank were mostly more negative than the measured ones.", "threshold_shift_of_all_cells_V": {"mean": -0.295, "standard_error": 0.077, "cells": 128, "mean_from_the_stack_with_no_layer": -0.03}, "r2SCAN": {"vacuum_step_hafnia_less_silica_eV": -1.479, "slab_gap_eV": 4.244, "highest_filled_state_shares": {"O": 0.94, "Si": 0.0, "Hf": 0.03, "Tm": 0.02, "Tb": 0.0}, "lowest_empty_state_shares": {"O": 0.39, "Si": 0.0, "Hf": 0.6, "Tm": 0.0, "Tb": 0.0}, "threshold_shift_V": -0.166, "largest_force_left_eV_per_angstrom": 0.111, "dopants": {"Tb": {"effective_coordination_number": 5.61, "oxygen_bond_angstrom": 2.258, "share_of_its_oxygens_on_Si": 0.36, "share_of_its_oxygens_on_Hf": 0.68}, "Tm": {"effective_coordination_number": 4.84, "oxygen_bond_angstrom": 2.215, "share_of_its_oxygens_on_Si": 0.44, "share_of_its_oxygens_on_Hf": 0.56}}, "Si_O_Si_bridges": 43, "oxygens_on_one_Si": 10, "O_O_bonds": 0}, "structure_from_the_learned_potentials": {"cell_angstrom": [10.5, 10.5, 29.0], "elements": "O O O O O O Si Si Si O O O Si O Si Si Si Si O O O O O Si O O O Si O O Si O O O Si O O O Si O O Si O O O O O Si Si O Si O O O O O Si O O Si O Si O Si Si Si O O Si O O O O Hf Hf O Hf Hf O O Hf O O O Hf O O O O O O O Hf O Hf O O O O O Hf Hf O O O Hf Hf Hf O Hf O Hf O O O Hf O Hf O O O O O Hf O O O O O Hf O O Hf O Hf O O O Hf O O Hf Hf O Tm Tb O O O Tb Tb O O O O Tm Tm O O Tm O O Tb O", "tags": "11001100000011010001100001110101101101101100000100001011100001010101011112222112122221212122212121222122211211112112121221211112221211111111221211111111111111111111", "positions_angstrom": [[0.744, 4.537, 11.143], [3.106, 5.367, 10.451], [2.245, 6.961, 5.881], [9.739, 0.756, 5.095], [1.763, 0.748, 11.041], [6.316, 10.068, 10.444], [4.377, 3.445, 6.663], [8.325, 4.834, 6.443], [2.793, 5.748, 6.81], [3.972, 4.904, 6.03], [1.731, 2.239, 8.733], [9.006, 8.667, 5.422], [6.588, 9.5, 11.965], [2.549, 8.831, 12.959], [6.05, 4.673, 8.671], [6.348, 1.742, 13.167], [5.438, 9.182, 6.499], [8.047, 7.608, 6.22], [8.058, 1.578, 6.866], [3.909, 0.65, 9.611], [3.844, 7.755, 10.696], [2.16, 9.079, 7.632], [0.265, 2.458, 6.671], [9.608, 6.411, 8.454], [4.755, 3.789, 8.223], [7.005, 3.969, 9.742], [4.27, 6.808, 13.27], [0.239, 0.076, 10.905], [3.973, 8.956, 5.824], [8.769, 3.947, 11.666], [6.451, 1.424, 6.743], [6.749, 2.275, 11.658], [2.566, 4.217, 12.974], [10.213, 9.863, 7.302], [9.782, 5.196, 11.318], [2.978, 2.864, 10.933], [1.187, 9.284, 5.224], [5.489, 6.031, 9.375], [8.685, 7.458, 13.249], [9.506, 5.06, 7.556], [9.373, 6.002, 9.981], [2.35, 4.356, 11.403], [5.422, 9.258, 8.142], [1.712, 4.614, 7.281], [3.032, 2.526, 6.549], [6.487, 8.022, 6.093], [5.645, 2.652, 6.031], [3.945, 6.491, 9.658], [9.346, 2.083, 6.005], [3.34, 6.514, 8.122], [2.411, 8.58, 6.096], [6.914, 4.845, 7.29], [7.097, 0.242, 12.948], [8.411, 7.38, 7.828], [0.439, 9.473, 9.744], [9.708, 1.295, 10.754], [2.633, 1.603, 9.942], [0.404, 7.352, 8.225], [8.251, 6.157, 5.506], [1.647, 2.975, 7.304], [6.047, 0.08, 5.94], [3.86, 8.078, 12.374], [5.942, 1.275, 8.276], [7.135, 3.822, 11.339], [10.173, 9.781, 5.681], [5.388, 0.039, 9.175], [8.738, 3.546, 5.521], [7.767, 8.376, 12.21], [0.667, 8.96, 8.246], [6.267, 4.785, 12.238], [10.264, 9.95, 12.323], [7.713, 6.582, 14.205], [1.826, 6.937, 19.728], [2.019, 4.387, 22.373], [9.016, 4.381, 22.379], [0.267, 0.246, 22.081], [0.272, 6.971, 23.474], [7.432, 8.16, 19.706], [0.584, 1.284, 13.867], [7.27, 5.496, 22.094], [9.102, 0.251, 18.225], [7.27, 0.247, 22.088], [5.521, 5.827, 23.905], [0.251, 2.968, 21.89], [3.768, 1.718, 23.474], [8.248, 5.132, 16.527], [2.017, 0.578, 23.891], [9.224, 6.929, 19.61], [5.516, 3.015, 23.859], [2.037, 9.415, 20.194], [2.027, 8.271, 23.837], [3.786, 8.22, 21.886], [0.263, 1.719, 23.473], [7.441, 1.425, 18.152], [3.777, 6.973, 23.474], [0.144, 4.067, 18.392], [9.023, 8.268, 23.851], [4.068, 6.502, 18.555], [2.023, 5.831, 23.897], [2.011, 3.018, 23.84], [5.522, 9.633, 22.37], [0.269, 8.196, 19.803], [9.019, 0.573, 23.899], [3.772, 0.247, 22.079], [5.527, 8.269, 23.849], [7.33, 2.626, 19.824], [2.016, 0.073, 18.17], [5.522, 4.382, 22.382], [2.063, 4.079, 20.23], [3.719, 2.654, 19.776], [3.691, 3.917, 18.092], [5.513, 5.13, 18.304], [5.514, 0.572, 23.897], [5.337, 4.495, 16.159], [9.996, 3.524, 15.344], [7.266, 1.719, 23.481], [5.711, 1.586, 16.287], [9.018, 9.632, 22.372], [5.478, 1.578, 19.854], [9.025, 5.825, 23.903], [3.776, 2.968, 21.893], [0.246, 9.404, 18.219], [3.774, 5.495, 22.089], [0.503, 1.874, 15.869], [7.468, 2.465, 14.082], [5.429, 4.191, 20.156], [2.054, 1.5, 19.893], [9.01, 3.016, 23.857], [7.264, 2.966, 21.896], [2.02, 9.637, 22.366], [9.036, 9.416, 20.262], [0.268, 5.494, 22.088], [3.638, 8.1, 19.703], [3.613, 1.444, 17.893], [0.356, 2.693, 19.797], [8.911, 4.123, 20.259], [0.157, 6.204, 17.198], [9.173, 0.972, 16.255], [4.177, 2.774, 16.396], [5.542, 8.994, 20.102], [0.266, 8.218, 21.888], [7.274, 6.973, 23.481], [8.978, 5.301, 18.414], [7.276, 8.217, 21.891], [1.914, 5.358, 18.395], [5.764, 5.614, 14.094], [6.903, 6.487, 18.744], [9.809, 8.06, 14.271], [7.245, 3.892, 18.288], [2.68, 2.092, 13.235], [5.579, 0.181, 18.104], [7.528, 9.355, 18.114], [0.473, 1.535, 17.968], [4.815, 1.864, 13.563], [9.64, 6.295, 12.502], [9.177, 1.446, 12.751], [0.923, 9.48, 14.114], [1.587, 10.497, 16.087], [5.146, 9.102, 12.52], [9.765, 5.692, 15.357], [2.476, 2.644, 15.393], [9.16, 1.544, 19.878], [7.727, 2.776, 16.266], [3.658, 9.32, 18.129]]}, "structure_after_r2SCAN": {"cell_angstrom": [10.5, 10.5, 29.0], "elements": "O O O O O O Si Si Si O O O Si O Si Si Si Si O O O O O Si O O O Si O O Si O O O Si O O O Si O O Si O O O O O Si Si O Si O O O O O Si O O Si O Si O Si Si Si O O Si O O O O Hf Hf O Hf Hf O O Hf O O O Hf O O O O O O O Hf O Hf O O O O O Hf Hf O O O Hf Hf Hf O Hf O Hf O O O Hf O Hf O O O O O Hf O O O O O Hf O O Hf O Hf O O O Hf O O Hf Hf O Tm Tb O O O Tb Tb O O O O Tm Tm O O Tm O O Tb O", "tags": "11001100000011010001100001110101101101101100000100001011100001010101011112222112122221212122212121222122211211112112121221211112221211111111221211111111111111111111", "positions_angstrom": [[0.705, 4.42, 10.929], [3.066, 5.407, 10.431], [2.245, 6.961, 5.881], [9.739, 0.756, 5.095], [1.83, 0.745, 11.012], [6.369, 10.026, 10.403], [4.377, 3.445, 6.663], [8.325, 4.834, 6.443], [2.793, 5.748, 6.81], [3.972, 4.904, 6.03], [1.731, 2.239, 8.733], [9.006, 8.667, 5.422], [6.719, 9.424, 11.89], [2.712, 8.824, 12.844], [6.05, 4.673, 8.671], [6.378, 1.661, 13.014], [5.438, 9.182, 6.499], [8.047, 7.608, 6.22], [8.058, 1.578, 6.866], [3.945, 0.627, 9.61], [3.924, 7.763, 10.636], [2.16, 9.079, 7.632], [0.265, 2.458, 6.671], [9.608, 6.411, 8.454], [4.755, 3.789, 8.223], [7.041, 3.904, 9.649], [4.26, 6.673, 13.177], [0.279, 0.09, 10.92], [3.973, 8.956, 5.824], [8.738, 3.818, 11.565], [6.451, 1.424, 6.743], [6.47, 2.225, 11.487], [2.415, 4.161, 12.863], [10.213, 9.863, 7.302], [9.751, 5.056, 11.204], [3.049, 2.887, 10.82], [1.187, 9.284, 5.224], [5.503, 6.013, 9.388], [8.79, 7.387, 13.132], [9.506, 5.06, 7.556], [9.319, 5.994, 9.968], [2.299, 4.329, 11.288], [5.422, 9.258, 8.142], [1.712, 4.614, 7.281], [3.032, 2.526, 6.549], [6.487, 8.022, 6.093], [5.645, 2.652, 6.031], [3.961, 6.486, 9.637], [9.346, 2.083, 6.005], [3.34, 6.514, 8.122], [2.411, 8.58, 6.096], [6.914, 4.845, 7.29], [7.147, 0.199, 12.853], [8.411, 7.38, 7.828], [0.444, 9.515, 9.723], [9.813, 1.363, 10.866], [2.672, 1.589, 9.891], [0.404, 7.352, 8.225], [8.251, 6.157, 5.506], [1.647, 2.975, 7.304], [6.047, 0.08, 5.94], [3.982, 7.995, 12.309], [5.942, 1.275, 8.276], [7.102, 3.705, 11.238], [10.173, 9.781, 5.681], [5.42, 0.027, 9.17], [8.738, 3.546, 5.521], [7.95, 8.342, 12.07], [0.667, 8.96, 8.246], [6.297, 4.751, 12.098], [10.339, 9.881, 12.294], [7.765, 6.571, 14.064], [2.143, 6.518, 19.169], [2.331, 3.979, 21.865], [9.328, 3.973, 21.871], [0.58, -0.163, 21.573], [0.585, 6.562, 22.966], [7.744, 7.745, 19.199], [0.918, 1.119, 13.726], [7.582, 5.088, 21.586], [9.412, -0.189, 17.804], [7.582, -0.161, 21.58], [5.834, 5.418, 23.397], [0.564, 2.559, 21.382], [4.081, 1.309, 22.966], [8.522, 4.778, 16.09], [2.33, 0.169, 23.383], [9.532, 6.516, 19.142], [5.828, 2.607, 23.35], [2.34, 8.995, 19.702], [2.34, 7.862, 23.329], [4.098, 7.811, 21.377], [0.576, 1.31, 22.965], [7.772, 0.98, 17.718], [4.089, 6.564, 22.965], [0.433, 3.471, 17.632], [9.335, 7.86, 23.343], [4.384, 6.096, 18.03], [2.335, 5.422, 23.389], [2.323, 2.609, 23.332], [5.835, 9.224, 21.861], [0.59, 7.764, 19.277], [9.331, 0.164, 23.391], [4.084, -0.161, 21.571], [5.839, 7.86, 23.341], [7.638, 2.162, 19.362], [2.343, -0.3, 17.772], [5.834, 3.973, 21.874], [2.303, 3.699, 19.686], [4.042, 2.237, 19.289], [4.033, 3.5, 17.646], [5.829, 4.714, 17.872], [5.826, 0.164, 23.388], [5.673, 4.098, 15.808], [10.095, 3.15, 14.66], [7.579, 1.31, 22.973], [6.071, 1.185, 15.887], [9.33, 9.223, 21.864], [5.792, 1.154, 19.372], [9.338, 5.417, 23.395], [4.089, 2.56, 21.384], [0.578, 8.948, 17.683], [4.086, 5.086, 21.581], [0.789, 1.774, 15.694], [7.527, 2.485, 13.777], [5.722, 3.777, 19.702], [2.372, 1.114, 19.449], [9.322, 2.607, 23.348], [7.577, 2.557, 21.388], [2.333, 9.228, 21.857], [9.358, 9.018, 19.728], [0.581, 5.085, 21.58], [3.946, 7.683, 19.188], [3.938, 1.043, 17.428], [0.625, 2.305, 19.303], [9.353, 3.712, 19.729], [0.434, 5.792, 16.776], [9.498, 0.69, 15.787], [4.513, 2.37, 15.905], [5.851, 8.577, 19.588], [0.579, 7.81, 21.38], [7.587, 6.564, 22.972], [9.304, 4.908, 17.933], [7.588, 7.808, 21.382], [2.266, 4.914, 17.846], [5.875, 5.546, 13.971], [7.232, 6.066, 18.27], [9.973, 7.872, 14.131], [7.574, 3.491, 17.892], [2.766, 2.024, 13.026], [5.894, -0.261, 17.603], [7.845, 8.906, 17.6], [0.689, 1.02, 17.663], [4.89, 1.822, 13.633], [9.69, 6.089, 12.464], [9.432, 1.565, 12.93], [1.064, 9.362, 13.992], [1.925, 10.4, 15.765], [5.34, 8.912, 12.506], [10.005, 5.398, 14.88], [2.64, 2.618, 15.215], [9.442, 1.12, 19.487], [7.989, 2.46, 15.917], [3.944, 8.894, 17.63]]}, "notes_on_the_results": {"known_limit": "Where our DFT code holds a lanthanide's 4f shell in the core, it uses pslibrary's PAW files with an added f projector. That projector was set by agreement with VASP, so a repeat in VASP isn't wholly independent. "}, "run_times": ["melt and quench of 2 cells with the learned potential PET-MAD, 64 runs (164 atoms): 1,967 to 5,433 s each on 4 vCPUs (AMD EPYC, Intel Xeon).", "r²SCAN relaxation in our DFT code, 128 runs (164 atoms): 155 to 978 s each on 16 vCPUs (AMD EPYC, Intel Xeon).", "HSE06 single point in our DFT code, 4 runs (164 atoms): 608 to 1,750 s each on 16 vCPUs (AMD EPYC, Intel Xeon)."]}